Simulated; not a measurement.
{"subject": "Segregation of Cl in place of Si to the (011) twin boundary of TiSi2 (C54)", "series": ["Guests in place of Si at the (011) twin boundary of TiSi2 (C54), in which the guest changes", "Cl in place of Si at the grain boundaries of TiSi2 (C54), in which the boundary changes"], "method": "Plane-wave PAW r²SCAN, at a cutoff of 360 eV, with no spin–orbit coupling, zero-point energy or entropy. The periodic cell has 192 sites and one guest for every 1.13 nm² of the boundary, 11.2 Å from its images. Its size is fixed, and its second boundary, whose atoms are held, is 12.0 Å away. The learned potential PET-MAD proposed forms at the boundary from 20 starts. r²SCAN relaxed 2 of those forms, mostly the likeliest to be lowest. The perfect crystal, in a cell of 96 sites, was searched likewise. Throughout, the perfect crystal included, the guest replaces one Si atom. It may prefer another sort of site, which isn't compared here. A guest beside a vacancy wasn't tried, and a large one may lie lower there. Relaxations ran to 0.015 eV/Å, looser than the program's default, on 4 k-points with a Gaussian smearing of 0.25 eV. Each energy is a single point on 22 k-points, at a smearing of 0.15 eV, with a search for lower electronic states, extrapolated to no smearing. In those the program solves a few k-points and interpolates to the rest, which isn't its default, and the search's trials take a coarser mesh. The other cells' meshes are about as dense. The other methods are such single points on r²SCAN's lowest structures, scaled to their own volume of TiSi2: PBEsol (390 eV, lengths × 0.996) and RPBE (390 eV, lengths × 1.0114). Neighbours are an element's atoms up to 1.25 times as far as its nearest. A segregation energy is a form's energy less that of the guest's lowest form in the perfect crystal, so a negative one means that the boundary binds it. Whether the guest would dissolve or precipitate isn't tested.", "known_errors": "In our tests on 6 cases in conducting compounds, twice the area moved the lowest segregation energy by 0.03 eV on average (3% of the mean size, and at most 0.05 eV), and the change in the work of separation by 0.02 eV on average (2% of the mean size, and at most 0.03 eV). Harder searches on other potentials found a form over 0.05 eV lower, in the bulk or at the boundary, in 1 of 20 random cases, and on the faces in 1 of 20. The wider cells were of NiAl, RuAl and TiN, the searches were in those, ZrN and TaN, and neither had a silicide or an antisite.", "lab_check": "Too few measurements could be compared to pass or fail our segregation energies in conducting compounds. Against the only one, a loosely measured free energy in NiAl, r²SCAN bound the guest too strongly, by 438% of the measured size.", "clean_boundary": {"method": "r²SCAN", "crystal": "C54", "disorientation_deg": 88.03, "energy_J_m2": 0.273, "excess_volume_A": 0.12, "work_of_separation_J_m2": 3.71, "roomiest_hole_radius_A": 2.19, "roomiest_hole_radius_in_the_bulk_A": 1.74, "repeat_in_coincidence_cells": 1, "found_by": "A search of 1,394 trials on interatomic potentials, ranked by the learned PET-MAD, varied the grains' slide, the boundary's number of atoms and its repeat, at the crystal's composition. r²SCAN relaxed the lowest candidates, and this is the lowest of those that ended soundly, or the simplest that ties with it."}, "in_the_perfect_crystal": [{"form": "in place of Si", "r²SCAN": {"site_without_the_guest": {"neighbours": "5 Si at a mean 2.66 Å and 5 Ti at a mean 2.67 Å", "Voronoi_volume_A3": 13.9}, "guest_to_neighbours_A": {"Ti": [2.49, 2.5, 2.67, 2.67, 2.75], "Si": [2.79, 2.79, 2.79, 2.94, 2.94, 3.22, 3.22, 3.24, 3.24]}, "guest_Voronoi_volume_A3": 14.9, "largest_move_of_the_host_A": 0.28, "guest_Bader_charge_e": -0.83}}], "at_the_boundary": [{"form": "in place of Si, 2.0 Å from the plane", "such_places_per_nm2": 14.13, "r²SCAN": {"site_without_the_guest": {"neighbours": "5 Si at a mean 2.63 Å and 5 Ti at a mean 2.69 Å", "Voronoi_volume_A3": 14.1}, "guest_to_neighbours_A": {"Ti": [2.49, 2.58, 2.69, 2.69, 2.77], "Si": [2.84, 2.91, 2.91, 2.96, 2.97, 3.18, 3.29, 3.37]}, "guest_Voronoi_volume_A3": 16.1, "largest_move_of_the_host_A": 0.67, "guest_Bader_charge_e": -0.81, "segregation_energy_eV": -0.11}}, {"form": "in place of Si, 1.1 Å from the plane", "such_places_per_nm2": 14.13, "r²SCAN": {"site_without_the_guest": {"neighbours": "4 Si at a mean 2.55 Å and 5 Ti at a mean 2.67 Å", "Voronoi_volume_A3": 14.1}, "guest_off_that_site_A": 0.32, "guest_to_neighbours_A": {"Si": [2.46, 2.86, 2.86, 3.02], "Ti": [2.55, 2.55, 2.56, 2.8, 2.88]}, "guest_Voronoi_volume_A3": 16.1, "largest_move_of_the_host_A": 0.54, "guest_Bader_charge_e": -0.84, "segregation_energy_eV": 0.34}}], "lowest_form": {"segregation_energy_eV": {"r²SCAN": -0.11, "PBEsol": -0.04, "RPBE": -0.1}, "agreement": "In r²SCAN and RPBE the boundary binds the guest. In PBEsol the value is within 0.05 eV of zero. They span 0.07 eV, or 64% of the largest."}, "cohesion": {"method": "The cell is parted at the weakest cut that was found for the clean boundary (others may be as weak) by 13 Å of vacuum, with a dipole correction, and relaxed. The change in the work of separation is the guest's energy on the faces less that in its lowest form at the boundary (Rice and Wang's measure), so a positive one strengthens it and a negative one embrittles it. This is ideal brittle parting, with no plasticity, and it matters only as far as the guest gathers there. r²SCAN relaxed 3 of the potential's forms on the faces.", "lab_check": "Too few measurements could be compared to pass or fail our changes to cohesion in conducting compounds. r²SCAN had the right sign for 0 of 2 guests that mechanical tests find to strengthen NiAl's boundaries, or for 2 of 2 with the guest left where the cut finds it. No other compound was checked.", "with_the_guest_in_its_lowest_form_on_or_just_under_either_face": {"form": "0.6 Å beyond the outermost plane of a face that ends in Si, with one Si site left empty 1.8 Å away", "r²SCAN": {"site_without_the_guest": {"neighbours": "3 Si at a mean 2.51 Å and 3 Ti at a mean 2.65 Å"}, "guest_off_that_site_A": 1.76, "guest_to_neighbours_A": {"Ti": [2.41, 2.41]}, "largest_move_of_the_host_A": 1.19, "guest_Bader_charge_e": -0.7, "change_in_work_function_eV": 0.12, "segregation_energy_eV": -4.06}, "change_in_work_of_separation_eV_per_guest": {"r²SCAN": -3.96, "PBEsol": -3.83, "RPBE": -3.97}, "at_this_coverage": {"r²SCAN": {"J_m2": -0.56, "percent_of_the_clean_work": -15.1}}, "agreement": "The methods agree on the sign. In r²SCAN, PBEsol and RPBE it lowers the work of separation of the boundary. They span 0.14 eV, or 4% of the largest."}, "with_the_guest_left_where_that_cut_finds_it": "the same form"}, "structure": {"about": "The lowest form at the boundary, relaxed in r²SCAN, in Å, from the guest outwards. The boundary is normal to z.", "cell": [[9.558, 5.923, 0.0], [-9.558, 5.923, 0.0], [0.0, 0.0, 23.911]], "atoms": "Cl 0.00 0.00 0.00; Ti -1.32 -0.97 1.87; Ti 1.08 2.05 -1.14; Ti -0.04 1.95 1.85; Ti 2.29 -0.85 -1.11; Ti -2.39 -0.82 -1.14; Si 2.51 1.12 0.73; Si -2.59 1.09 0.77; Si -0.07 -1.88 -2.22; Si -1.39 1.27 -2.28; Si 1.59 -2.37 0.83; Si -1.25 -2.92 -0.13; Si -1.29 3.03 -0.15; Si 1.12 0.14 -3.18; Si 1.05 -1.92 3.03; Si -0.08 0.08 3.87; Si 2.33 1.03 3.02; Si -2.46 1.04 3.04; Ti 3.50 -0.99 1.86; Ti 1.12 -3.83 -1.19; Si -3.65 -1.91 0.70; Si 1.11 3.98 0.70; Si 3.52 1.15 -2.12; Ti -1.26 -0.75 -4.12; Ti -3.66 2.11 -1.20; Ti -0.04 -3.98 1.88; Si -0.08 4.13 -2.12; Si 3.64 -2.92 -0.25; Ti -0.06 2.21 -4.15; Si 3.55 3.09 -0.14; Si 4.75 0.06 -0.14; Si 2.34 -2.80 -3.18; Si -4.85 0.07 -0.15; Si -3.67 0.14 -3.18; Si -2.46 -2.80 -3.18; Si 2.31 3.11 -3.15; Si -1.30 -2.89 3.86; Si -1.27 3.03 3.85; Si 1.11 3.99 3.01; Si -3.68 -1.92 3.01; Si -2.49 3.19 -3.20; Si -1.26 -4.74 -2.12; Ti -1.30 4.93 1.86; Ti 1.11 2.11 4.88; Si 1.12 -1.68 -5.07; Ti 2.32 -0.85 4.88; Ti 3.52 -0.75 -4.13; Ti 4.76 1.98 1.86; Si 4.73 -1.76 -2.16; Ti -2.45 -0.85 4.88; Ti -4.83 1.98 1.87; Ti -0.07 -3.73 -4.13; Si -4.85 -1.80 -2.14; Si 2.33 1.29 -5.07; Si -2.46 1.28 -5.08; Si -0.06 -5.87 -0.13; Si 3.50 -2.89 3.87; Si 3.50 3.03 3.85; Si 4.71 0.08 3.86; Si -1.26 1.18 5.85; Si -0.08 -1.78 5.84; Si -0.08 0.27 -6.13; Si -4.85 0.08 3.86; Si 5.92 -1.93 0.72; Ti 1.10 -3.82 4.89; Ti 5.90 2.11 -1.17; Ti -6.08 -0.99 1.86; Ti -3.68 2.11 4.90; Si -3.66 -1.68 -5.09; Si -6.04 1.16 -2.14; Ti 4.70 2.21 -4.11; Si 5.91 0.18 -3.18; Si 1.13 4.25 -5.08; Ti -4.85 2.20 -4.13; Si -1.26 -2.68 -6.12; Si 5.88 -1.93 3.03; Si 3.52 1.17 5.84; Si 1.12 0.16 6.88; Si -0.07 -5.86 3.86; Si -1.26 3.24 -6.13; Si -0.08 4.14 5.84; Si 7.11 1.03 0.71; Ti 7.11 -0.85 -1.18; Si -7.24 1.02 0.71; Ti -6.04 -0.77 -4.12; Ti -7.23 -0.85 -1.17; Ti 2.33 -0.66 -7.07; Ti -2.45 -0.66 -7.07; Ti 1.11 2.30 -7.07; Si 3.52 -2.69 -6.13; Si -1.27 -4.75 5.84; Si 4.70 -1.78 5.84; Si 4.69 0.29 -6.12; Si 3.52 3.23 -6.13; Si 2.32 -2.80 6.88; Si 7.11 1.03 3.02; Si -3.66 0.16 6.88; Si -4.86 -1.78 5.84; Si -4.86 0.27 -6.13; Si -2.46 -2.80 6.88; Si 2.32 3.12 6.88; Si -7.23 1.02 3.03; Ti 5.88 2.11 4.89; Si -2.46 3.13 6.89; Si 5.88 -1.67 -5.11; Ti -1.27 -0.76 7.84; Ti 1.11 -3.62 -7.08; Ti -0.07 2.21 7.83; Si -0.06 -1.58 -8.11; Ti -3.67 2.30 -7.08; Si -1.27 1.38 -8.11; Si -0.08 -5.65 -6.13; Si -6.04 1.18 5.84; Ti 3.51 -0.76 7.84; Ti 7.11 -0.85 4.89; Ti -0.08 -3.71 7.83; Ti -3.67 -3.62 -7.08; Ti -7.23 -0.86 4.89; Si 7.10 1.29 -5.09; Si -7.23 1.28 -5.08; Si 3.51 1.38 -8.11; Si -8.43 0.15 -3.17; Si 1.12 -1.67 8.79; Si 1.11 0.42 -8.95; Si 5.90 0.17 6.88; Si 2.32 1.29 8.79; Si -0.06 4.34 -8.11; Si -2.46 1.28 8.79; Ti 8.30 -0.74 -4.13; Si -1.27 -4.54 -8.11; Ti 4.70 2.21 7.83; Ti -4.85 2.21 7.83; Si 4.71 -1.58 -8.11; Si -4.84 -1.58 -8.11; Si 2.33 -2.54 -8.95; Si -2.45 -2.54 -8.95; Si -3.66 -1.67 8.79; Si -3.67 0.42 -8.95; Si 1.12 4.25 8.79; Si -0.08 0.27 9.83; Si 2.33 3.38 -8.95; Si -2.45 3.38 -8.95; Ti -6.05 -0.76 7.84; Ti 7.11 -0.66 -7.08; Ti -7.22 -0.66 -7.08; Ti -1.31 -0.52 -10.10; Si -6.05 1.38 -8.11; Si -1.26 -2.69 9.83; Ti -0.03 2.44 -10.10; Si -1.26 3.23 9.83; Ti -0.03 -3.48 -10.10; Ti 3.47 -0.52 -10.10; Si 5.90 -1.67 8.79; Si 5.89 0.42 -8.95; Si 3.52 -2.69 9.83; Si -8.44 0.16 6.88; Si 4.70 0.27 9.83; Si 3.52 3.23 9.83; Si -4.86 0.27 9.83; Ti 2.33 -0.66 10.78; Ti -2.45 -0.66 10.78; Ti 1.11 2.30 10.79; Si 1.11 0.42 -11.26; Si -0.08 -5.65 9.83; Si 7.10 1.29 8.79; Ti 4.75 2.44 -10.10; Ti 1.11 -3.62 10.79; Ti 8.29 -0.76 7.84; Ti -4.81 2.44 -10.10; Si -7.24 1.28 8.79; Ti -3.67 2.30 10.79; Si 2.33 -2.54 -11.26; Si -2.45 -2.54 -11.26; Ti -6.08 -0.52 -10.10; Si -3.67 0.42 -11.26; Si -0.06 -1.58 11.82; Ti -3.67 -3.62 10.79; Si -1.27 1.38 11.82; Si 2.33 3.38 -11.26; Si -2.45 3.38 -11.26; Si -8.45 0.42 -8.95; Si 3.51 1.38 11.82; Si -0.06 4.34 11.82; Si 5.89 0.42 -11.26; Si -1.27 -4.54 11.82; Si 4.71 -1.58 11.82; Si -4.84 -1.58 11.82; Ti 7.11 -0.66 10.78; Ti -7.23 -0.66 10.78; Ti 8.25 -0.52 -10.10; Si -6.05 1.38 11.82; Si -8.45 0.42 -11.26"}, "run_times": ["relaxations with the learned potential PET-MAD, which propose the guest's sites, 3 runs (96 to 192 atoms): 32 to 351 s each on 16 vCPUs (AMD EPYC, Intel Xeon).", "r²SCAN relaxation, 14 runs (96 to 192 atoms): 70 to 1,637 s each on 8 vCPUs (AMD EPYC, Intel Xeon).", "r²SCAN single point, with a search for lower electronic states, in the DFT code, 2 runs (96 atoms): 284 to 297 s each on 8 vCPUs (AMD EPYC).", "PBEsol stresses of the perfect crystal, for its lattice, in the DFT code (6 atoms): 76 s on 16 vCPUs (AMD EPYC).", "PBEsol single point, with a search for lower electronic states, in the DFT code, 2 runs (96 atoms): 195 to 201 s each on 8 vCPUs (AMD EPYC).", "RPBE stresses of the perfect crystal, for its lattice, in the DFT code (6 atoms): 59 s on 16 vCPUs (AMD EPYC).", "RPBE single point, with a search for lower electronic states, in the DFT code, 2 runs (96 atoms): 169 to 181 s each on 8 vCPUs (AMD EPYC).", "r²SCAN single point, with a search for lower electronic states, in the DFT code (192 atoms): 32 s on one H100.", "r²SCAN single point, with a search for lower electronic states, in the DFT code, 5 runs (192 atoms): 29 to 49 s each on one H200.", "PBEsol single point, with a search for lower electronic states, in the DFT code, 4 runs (192 atoms): 20 to 34 s each on one H200.", "RPBE single point, with a search for lower electronic states, in the DFT code (192 atoms): 21 s on one H100.", "RPBE single point, with a search for lower electronic states, in the DFT code, 3 runs (192 atoms): 23 to 28 s each on one H200."]}